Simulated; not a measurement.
{"formula": "Cs9Fe2O8", "space_group": "C2/c", "property": "relaxed structure and formation energy", "method": {"name": "r²SCAN+U (U = 2.5 eV on Fe)", "program": "dft", "known_error": "On oxides and halides with a U in our tests, it missed measured formation enthalpies by 0.03 eV per atom and volumes by 1% on average. Its competing phases and elements may have used any of our builds. Put on one zero, their energies agreed within 0.13 meV per atom in nine of ten, but about one magnetic run in fifty ended in another state."}, "notes": ["The hull is built from a list of measured and predicted phases of these elements, in the same method. Most of those were relaxed by a learned potential and then loosely by DFT, which in a few left the potential's cell as it was.", "The energies of the metals with a U, and of O₂, F₂ and Cl₂, each have a shift that is fitted to measured formation enthalpies.", "The states at the Fermi level are averaged over about 0.1 eV.", "A label such as Cs1 counts that element's sites, in the structure's order.", "The formation energy is relative to bcc Cs, Fe's fitted energy and O₂'s fitted energy.", "Our list of phases has no other structure of this formula, so none was compared.", "r²SCAN+U can choose the wrong magnetic order, or give one to a crystal that really has none."], "caution": "Some of these results are doubtful; see the notes after them.", "structure": {"cell": {"a": 23.58, "b": 6.965, "c": 11.812, "beta": 91.46}, "sites": [["Cs", "4e", 0, 0.1828, 0.25], ["Cs", "8f", 0.0578, 0.3643, 0.8882], ["Cs", "8f", 0.0996, 0.1472, 0.5524], ["Cs", "8f", 0.1991, 0.0234, 0.7979], ["Cs", "8f", 0.2122, 0.5009, 0.444], ["Fe", "8f", 0.1309, 0.3905, 0.1792], ["O", "8f", 0.0591, 0.4732, 0.1293], ["O", "8f", 0.1178, 0.2831, 0.3221], ["O", "8f", 0.1679, 0.2091, 0.0912], ["O", "8f", 0.176, 0.389, 0.6821]], "relaxed_in": "r²SCAN+U (U = 2.5 eV on Fe)", "before_relaxation": {"source": "a calculated one from the Open Quantum Materials Database", "space_group": "C2/c", "cell": {"a": 23.472, "b": 6.879, "c": 11.707, "beta": 90.86}, "sites": [["Cs", "4e", 0, 0.1707, 0.25], ["Cs", "8f", 0.0575, 0.3626, 0.8854], ["Cs", "8f", 0.0975, 0.1432, 0.5546], ["Cs", "8f", 0.1994, 0.0327, 0.8023], ["Cs", "8f", 0.2124, 0.4908, 0.4429], ["Fe", "8f", 0.1309, 0.3836, 0.1781], ["O", "8f", 0.0585, 0.4644, 0.1262], ["O", "8f", 0.1166, 0.2719, 0.3227], ["O", "8f", 0.1705, 0.2036, 0.0888], ["O", "8f", 0.1752, 0.3895, 0.6836]]}}, "values": {"formation_energy_eV_per_atom": -1.483, "energy_above_hull_meV_per_atom": 8, "band_gap_eV": 0.0, "states_at_fermi_level_per_eV_per_atom": 0.55, "unenhanced_sommerfeld_coefficient_mJ_per_K2_per_mol_of_atoms": 1.3, "density_g_per_cm3": 4.92, "volume_Å3_per_atom": 25.52, "magnetic_order": "ferromagnetic", "kind_of_order_is_decided_in_this_method": false, "net_moment_μB_per_formula_unit": 9.0, "dimensions_of_bonding": 3, "is_polar": false, "nearest_neighbours_Å": {"Fe–O": 1.87, "Cs–O": 2.86}, "neighbours": {"Cs1": "4 O (2 at 2.86 and 2 at 2.97 Å) [CsO₄, all to one side, with angles of 61, 90, 99 and 153°]", "Cs2": "6 O (4 at 2.95 to 3.26 and 2 at 3.65 to 3.75 Å) and 1 Fe at 3.49 Å", "Cs3": "4 O at 2.88 to 2.99 Å [CsO₄, all to one side, with angles of 61 to 151°]", "Cs4": "6 O (4 at 2.89 to 3.09 and 2 at 3.79 to 3.85 Å), 1 Fe at 3.57 Å and 4 Cs at 3.59 to 3.78 Å", "Cs5": "5 O at 2.88 to 3.28 Å", "Fe": "4 O (3 at 1.87 and 1 at 1.88 Å) [FeO₄ tetrahedron, angles 104 to 118°]", "O1, O2 and O4": "1 Fe at 1.87 to 1.88 Å and 5 Cs at 2.86 to 3.28 Å", "O3": "1 Fe at 1.87 Å and 7 Cs (4 at 2.88 to 3.21 and 3 at 3.65 to 3.85 Å)"}, "lowest_mixture_of_other_formulas": [{"formula": "Cs5FeO4", "space_group": "P2_1/c", "share_of_atoms": 0.526, "formation_energy_eV_per_atom": -1.469, "structure_is_from": "the Materials Project"}, {"formula": "Cs4FeO4", "space_group": "P2_1/c", "share_of_atoms": 0.474, "formation_energy_eV_per_atom": -1.515, "structure_is_from": "the Materials Project"}], "energy_above_that_mixture_meV_per_atom": 8}, "notes_on_the_results": {"notes": ["DFT reaches this structure both by itself and after a learned potential has taken the relaxation's first steps. No distortion of lower symmetry was looked for, except any that an order of spins or orbitals brings, so the crystal may be unstable against one.", "The relaxed crystal is itself among the listed phases, one from OQMD.", "The magnetic order is undecided, since the lowest states are too close to rank with confidence.", "Occupations of the d shells' natural orbitals, out of 1 for each spin, with U = 2.5 eV on Fe: Fe, majority 1.00 × 2, 0.99 × 2, 0.89 and minority 0.27, 0.25, 0.24, 0.17, 0.15.", "The electrons with a U may settle in several states, and this is the lowest that a search found in this cell.", "Any gap is under 0.05 eV. Its Fermi level lies less than 0.1 eV below a gap of about 1.6 eV, with 2 holes between them for every 38 atoms.", "The crystal comes out as a metal with its U, which suits insulators: a U favours moments, and an order of charges or orbitals that would open a gap can be missed."]}, "run_times": {"relaxation_and_ground_state": ["The learned potential PET-OMat, first guess at the structure, which DFT may not use (38 atoms): 12 s on 4 vCPUs (AMD EPYC).", "r²SCAN+U single point, 2 runs (38 atoms, 12 k-points, spin-polarised): 22 to 25 s each on 16 vCPUs (AMD EPYC).", "r²SCAN+U search for the lowest filling of the orbitals, 3 runs (38 atoms, 6 k-points, spin-polarised, light settings): 34 s to 10 min each on 16 vCPUs (AMD EPYC), summing to 16 min.", "r²SCAN+U single point, 25 runs: from 13 s (38 atoms, 6 k-points, spin-polarised, light settings) to 6.5 min (38 atoms, 120 k-points, spin-polarised) on 16 vCPUs (AMD EPYC), summing to 34 min.", "r²SCAN+U relaxation, 2 runs (38 atoms, spin-polarised): 38 s (16 k-points, 4 steps) and 1.9 min (48 k-points, 6 steps) on 16 vCPUs (AMD EPYC).", "r²SCAN+U single point with band energies, 3 runs (38 atoms, 120 k-points, spin-polarised): from 82 s (bands at 10 k-points) to 2.7 min (bands at 91 k-points) on 16 vCPUs (AMD EPYC), summing to 5.5 min.", "Together these used 16 vCPU-hours."]}}